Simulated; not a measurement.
{"property": "hyperfine couplings of a paramagnetic defect, as ESR and ENDOR would see them", "host": "polar orthorhombic HfO₂", "formula": "HfO2", "defect": "Al on a site of Hf next to La on a site of Hf", "symbol": "Al_Hf–La_Hf", "charge": -1, "spin_S": "1/2", "method": "Every coupling is calculated by DFT, and not measured, in the plane-wave PAW program VASP 6.6.1 (a patched build), with the tensors as in Szász, Hornos, Marsman and Gali (Phys. Rev. B 88, 075202). Each is under its method's name: the screened hybrid HSE06; DD-PBE0, an unscreened hybrid with a share of 1/ε∞ = 0.212 of exact exchange (with ε∞ from r²SCAN in our DFT code); the meta-GGA r²SCAN; or the GGA PBEsol. With less exact exchange a trapped carrier tends to spread further. The cell has 144 sites, on r²SCAN's lattice from our DFT code, with the Γ point alone, a cutoff of 400 eV and the PAW files Al_GW, Hf_sv, La_GW and O. The starting structure and the spin came from an earlier search over sites, shapes and spins, in r²SCAN and HSE06 in our DFT code. HSE06 relaxed it at that spin, aiming at forces under 0.05 eV/Å. Each method was then made self-consistent at that one structure and spin, from HSE06's orbitals. The contact term includes VASP's perturbative term for the core's polarisation at O, which VASP finds with a GGA's potential in every method. It leaves out the frozen core's polarisation at Al, Hf and La. No quadrupole coupling is given for La and Hf, as the field gradient there depends too much on the PAW file or on spin–orbit coupling. The calculation is scalar-relativistic, with no spin–orbit coupling, and so has no g shift and no orbital term. It has no vibrations either. Nuclear spins, moments and abundances are from EasySpin's table, after Stone (IAEA INDC(NDS)-0658 and 0650).", "lab_check": "For nuclei other than transition-metal guests' own, the method passed its check against 73 measured couplings of 45 centres: HSE06's median error in a coupling's size was 7%, with 65 within 30%. DD-PBE0's was 7%, r²SCAN's 10% and PBEsol's 19%. HSE06's median error in 16 measured quadrupole couplings' sizes was 8%, and 58 of 71 centres had the point group of their source's model. Signs weren't checked, and many of the measured values were read from abstracts or from others' tables. Another 8 measured centres have no finished calculation.", "known_error": "In tests in HSE06 on a few centres, the largest coupling of the atom with the most spin changed by up to 7% in a cell twice as large (5 centres, in SiC, AlN, Si₃N₄ and HfO₂), by up to 3% with a higher cutoff and finer grids (9 centres), and by under 1% when relaxed further (10). In the first two of those tests, weaker couplings changed by up to 11% and 6%. All of those were at the Γ point. For five more centres in smaller cells of InGaZnO₄, In₂O₃ and ZnO, three of them at a mean-value point, the higher cutoff and finer grids changed none by over 4%. In narrower gaps the spin reaches further, and the errors are larger: for Se⁺ in Si, in PBEsol, 512 sites on a mesh changed the nearest Si's coupling by about 20%, and a weaker one by over a factor of two. Each PAW file was tested on a few small radicals or free ions, against all-electron X2C in PySCF in the same functional, with the coupling's operator by our own code. Each isotope below has VASP's error in a for the worst test with s-like spin, and for the worst with pure p or d spin, whose a comes from polarisation alone, where there was such a test. Those errors are percentages of the all-electron HSE06 value, and a positive one lies on the side away from zero. With p or d spin, much of r²SCAN's and PBEsol's difference from HSE06 in a is this error in the core's treatment, so b and the atoms' spins compare the functionals more fairly. The field gradients weren't tested in that way. Quadrupole couplings of B, Zn, Ga, Ge and In may be somewhat off. Searching 61 defects again, with three times the random moves, found a lower state at 7 of their 183 stable charges (4%).", "definitions": "Couplings are for H = S·A·I, with the state's whole spin S, and include the sign of the isotope's magnetic moment. The isotropic part a is the contact term. The axial part b is half of the dipolar principal value of largest size, so an axial tensor has a + 2b along its axis and a − b across it. At g = 2, 28.0 MHz splits a line by 1 mT. Vzz is the electric field gradient's principal value of largest size, and η is |Vxx − Vyy|/|Vzz|. In the methods other than HSE06, b and Vzz are from the principal values whose axes lie nearest to HSE06's. An atom's spin is the net spin, in electrons, of all the space that is nearer to it than to any other atom, so a vacancy's is shared among its neighbours. The parts by angular momentum are those within its PAW sphere, which misses much of a diffuse orbital and can take in some of a neighbour's. Places are in Å from the defect's middle. They and the axes are in the Cartesian frame of the primitive cell below. A small v is a vacancy.", "notes": ["In the search this charge was never the lowest, at any Fermi level in the gap, so it would be seen only out of equilibrium, as after light or irradiation.", "The quadrupole coupling of Al may be somewhat too small, through its PAW file.", "In the search for starts this host's cell held electrons even around isovalent Zr, so a weakly held electron may be partly the host's own."], "structure_in_HSE06": {"in_words": "One Al lies 0.41 Å from a 7-fold site of Hf, with 5 O at 1.83 to 2.28 Å. One La lies on a 7-fold site of Hf, with 8 O at 2.31 to 2.92 Å. Those two atoms are 3.44 Å apart.", "atoms_as_element_x_y_z_spin": ["Al -1.29 -1.13 0.16 -0.01", "La 1.29 1.13 -0.16 0.02", "O -0.58 -0.26 1.60 0.00", "O -2.00 0.31 -0.76 0.01", "O -2.52 -2.22 1.02 0.00", "O 0.25 -0.97 -0.89 0.44", "O 0.03 -2.72 1.12 0.00", "O -0.06 2.44 1.19 0.00", "O 3.31 0.26 -0.94 0.00", "O 2.04 0.27 1.91 0.00", "O -0.24 2.43 -1.50 0.00", "O 2.58 2.77 -1.48 0.00", "O 2.70 2.71 1.16 0.01", "O -2.80 -2.42 -1.51 0.00", "O 0.05 -2.94 -1.53 0.51", "O -3.26 0.37 1.70 0.00"]}, "spin_on_all_atoms_by_element": {"HSE06": {"Al": -0.01, "Hf": -0.02, "La": 0.02, "O": 1.01}, "DD-PBE0": {"Al": -0.01, "Hf": -0.02, "La": 0.02, "O": 1.0}, "r²SCAN": {"Al": -0.01, "Hf": -0.02, "La": 0.02, "O": 1.0}, "PBEsol": {"Al": 0.0, "Hf": -0.01, "La": 0.02, "O": 0.99}}, "isotopes": {"¹³⁹La": {"I": "7/2", "γ/2π_MHz/T": 6.061, "Q_barn": 0.2, "natural_abundance_percent": 99.91, "tests_on_radicals": {"with pure d spin": "none", "with s-like spin": {"all_electron_a_in_HSE06_MHz": 2920, "VASP's_error_percent": {"HSE06": -8, "r²SCAN": -11, "PBEsol": -17}}, "VASP's_error_in_b_in_HSE06_percent": -2}}, "²⁷Al": {"I": "5/2", "γ/2π_MHz/T": 11.103, "Q_barn": 0.1466, "natural_abundance_percent": 100.0, "tests_on_radicals": {"with s-like spin": {"all_electron_a_in_HSE06_MHz": 640, "VASP's_error_percent": {"HSE06": -1, "r²SCAN": -5, "PBEsol": 0}}, "with pure p spin": {"all_electron_a_in_HSE06_MHz": -118, "VASP's_error_percent": {"HSE06": 4, "r²SCAN": 11, "PBEsol": -4}}, "VASP's_error_in_b_in_HSE06_percent": 0}}, "¹⁷O": {"I": "5/2", "γ/2π_MHz/T": -5.774, "Q_barn": -0.0256, "natural_abundance_percent": 0.038, "tests_on_radicals": {"with s-like spin": {"all_electron_a_in_HSE06_MHz": -275, "VASP's_error_percent": {"HSE06": 3, "r²SCAN": 15, "PBEsol": 6}}, "with pure p spin": {"all_electron_a_in_HSE06_MHz": -58.8, "VASP's_error_percent": {"HSE06": 5, "r²SCAN": 69, "PBEsol": 19}}, "VASP's_error_in_b_in_HSE06_percent": 2}}, "¹⁷⁷Hf": {"I": "7/2", "γ/2π_MHz/T": 1.728, "Q_barn": 3.37, "natural_abundance_percent": 18.6, "tests_on_radicals": {"with pure d spin": "none", "with s-like spin": {"all_electron_a_in_HSE06_MHz": 511, "VASP's_error_percent": {"HSE06": 10, "r²SCAN": 10, "PBEsol": 12}}, "VASP's_error_in_b_in_HSE06_percent": -7}}}, "about_the_shells": "No symmetry was imposed on the runs. The approximate point group has those of the crystal's operations that keep the nearby atoms within 0.07 Å (0.2 Å in a flexible network, if its bonds match), and the main spins and their couplings within 15%, in HSE06 or on a mesh if one was run. Spins and tensors are averaged over it, since the supercell and its k-point often have less symmetry than the defect. Where they split like nuclei by more than that, the group found is too low. A shell is the nuclei of one element that lie about as far from the defect's middle and whose principal values match within about 5% of the largest, by symmetry or by chance. Its values are their mean, and its place, neighbours and axis are those of one of them. Only the defect's own atoms, those with the most spin and the most strongly coupled are given, and none that lies nearly as close to the defect's image in the next cell. The values are for one frozen structure, whose spin can be gathered on fewer atoms than ESR finds. A real centre that hops or tunnels between like distortions shows their average, and one on another of the host's sites may differ.", "approximate_point_group": "C1", "shells": [{"nucleus": "¹³⁹La", "count": 1, "role": "the defect's own", "place_Å": "1.29 1.13 -0.16", "from_the_nearest_atom_with_the_most_spin_Å": 4.47, "neighbours": "8 O at 2.31 to 2.92 Å", "spin_on_each_atom": {"HSE06": 0.017, "DD-PBE0": 0.017, "r²SCAN": 0.018, "PBEsol": 0.02}, "spin_in_its_sphere_in_HSE06": {"s": 0.002, "p": 0.009, "d": 0.004, "f": 0.003}, "isotropic_a_MHz": {"HSE06": 75.6, "DD-PBE0": 75.1, "r²SCAN": 86.0, "PBEsol": 64.5}, "axial_b_MHz": {"HSE06": 23.0, "DD-PBE0": 23.3, "r²SCAN": 24.3, "PBEsol": 25.6}, "principal_values_in_HSE06_MHz": [122, 52.9, 52.3], "axis_of_b_in_HSE06": "0.48 0.81 0.33"}, {"nucleus": "²⁷Al", "count": 1, "role": "the defect's own", "place_Å": "-1.29 -1.13 0.16", "from_the_nearest_atom_with_the_most_spin_Å": 2.82, "neighbours": "4 O at 1.83 to 1.87 Å", "spin_on_each_atom": {"HSE06": -0.006, "DD-PBE0": -0.005, "r²SCAN": -0.005, "PBEsol": -0.004}, "spin_in_its_sphere_in_HSE06": {"s": -0.001, "p": -0.003, "d": -0.001}, "isotropic_a_MHz": {"HSE06": -11.7, "DD-PBE0": -11.1, "r²SCAN": -11.4, "PBEsol": -9.81}, "axial_b_MHz": {"HSE06": 0.78, "DD-PBE0": 0.8, "r²SCAN": 0.7, "PBEsol": 0.75}, "principal_values_in_HSE06_MHz": [-12.6, -12.2, -10.1], "axis_of_b_in_HSE06": "0.82 -0.07 -0.57", "quadrupole_coupling_eQVzz/h_MHz": {"HSE06": -9.09, "DD-PBE0": -9.07, "r²SCAN": -8.77, "PBEsol": -8.89}, "η_in_HSE06": 0.74}, {"nucleus": "¹⁷O", "count": 1, "role": "the one with the most spin in HSE06", "place_Å": "0.05 -2.94 -1.53", "neighbours": "1 O at 2.09 Å and 3 Hf at 2.12 to 2.20 Å", "spin_on_each_atom": {"HSE06": 0.505, "DD-PBE0": 0.499, "r²SCAN": 0.479, "PBEsol": 0.442}, "spin_in_its_sphere_in_HSE06": {"s": 0.013, "p": 0.43}, "isotropic_a_MHz": {"HSE06": -83.4, "DD-PBE0": -78.6, "r²SCAN": -103, "PBEsol": -56.4}, "core's_part_of_a_in_HSE06_MHz": 69.7, "axial_b_MHz": {"HSE06": -81.8, "DD-PBE0": -80.7, "r²SCAN": -77.7, "PBEsol": -69.4}, "principal_values_in_HSE06_MHz": [-247, -1.96, -1.3], "axis_of_b_in_HSE06": "-0.08 0.92 0.39", "quadrupole_coupling_eQVzz/h_MHz": {"HSE06": -8.07, "DD-PBE0": -7.96, "r²SCAN": -7.51, "PBEsol": -6.68}, "η_in_HSE06": 0.25}, {"nucleus": "¹⁷O", "count": 1, "place_Å": "0.25 -0.97 -0.89", "from_the_nearest_atom_with_the_most_spin_Å": 2.09, "neighbours": "1 Al at 1.87 Å, 1 O at 2.09 Å, 1 Hf at 2.11 Å and 1 La at 2.45 Å", "spin_on_each_atom": {"HSE06": 0.444, "DD-PBE0": 0.441, "r²SCAN": 0.43, "PBEsol": 0.404}, "spin_in_its_sphere_in_HSE06": {"s": 0.012, "p": 0.381}, "isotropic_a_MHz": {"HSE06": -74.0, "DD-PBE0": -69.6, "r²SCAN": -90.5, "PBEsol": -50.3}, "core's_part_of_a_in_HSE06_MHz": 62.1, "axial_b_MHz": {"HSE06": -72.6, "DD-PBE0": -72.1, "r²SCAN": -70.4, "PBEsol": -63.7}, "principal_values_in_HSE06_MHz": [-219, -1.7, -0.93], "axis_of_b_in_HSE06": "0.08 0.98 0.20", "quadrupole_coupling_eQVzz/h_MHz": {"HSE06": -6.81, "DD-PBE0": -6.73, "r²SCAN": -6.36, "PBEsol": -5.71}, "η_in_HSE06": 0.79}, {"nucleus": "¹⁷⁷Hf", "count": 1, "place_Å": "1.09 -1.45 -2.77", "from_the_nearest_atom_with_the_most_spin_Å": 2.2, "neighbours": "7 O at 2.05 to 2.20 Å", "spin_on_each_atom": {"HSE06": -0.014, "DD-PBE0": -0.013, "r²SCAN": -0.012, "PBEsol": -0.008}, "spin_in_its_sphere_in_HSE06": {"s": -0.001, "p": -0.001, "d": -0.013}, "isotropic_a_MHz": {"HSE06": -23.3, "DD-PBE0": -22.2, "r²SCAN": -21.2, "PBEsol": -17.2}, "axial_b_MHz": {"HSE06": -0.68, "DD-PBE0": -0.65, "r²SCAN": -0.64, "PBEsol": -0.51}, "principal_values_in_HSE06_MHz": [-24.6, -22.9, -22.3], "axis_of_b_in_HSE06": "0.69 0.27 -0.67"}, {"nucleus": "¹⁷O", "count": 1, "place_Å": "0.60 -5.40 -0.84", "from_the_nearest_atom_with_the_most_spin_Å": 2.62, "neighbours": "3 Hf at 2.06 to 2.13 Å", "spin_on_each_atom": {"HSE06": 0.033, "DD-PBE0": 0.035, "r²SCAN": 0.046, "PBEsol": 0.061}, "spin_in_its_sphere_in_HSE06": {"s": 0.001, "p": 0.029}, "isotropic_a_MHz": {"HSE06": -6.13, "DD-PBE0": -5.89, "r²SCAN": -8.69, "PBEsol": -4.85}, "core's_part_of_a_in_HSE06_MHz": 4.88, "axial_b_MHz": {"HSE06": -5.92, "DD-PBE0": -6.22, "r²SCAN": -7.98, "PBEsol": -9.76}, "principal_values_in_HSE06_MHz": [-18.0, -0.28, -0.15], "axis_of_b_in_HSE06": "-0.32 0.80 -0.51", "quadrupole_coupling_eQVzz/h_MHz": {"HSE06": 1.8, "DD-PBE0": 1.74, "r²SCAN": 1.52, "PBEsol": 1.27}, "η_in_HSE06": 0.5}, {"nucleus": "¹⁷⁷Hf", "count": 1, "place_Å": "1.47 -3.67 -0.13", "from_the_nearest_atom_with_the_most_spin_Å": 2.12, "neighbours": "7 O at 2.06 to 2.19 Å", "spin_on_each_atom": {"HSE06": -0.007, "DD-PBE0": -0.007, "r²SCAN": -0.008, "PBEsol": -0.006}, "spin_in_its_sphere_in_HSE06": {"p": -0.001, "d": -0.007}, "isotropic_a_MHz": {"HSE06": -11.6, "DD-PBE0": -11.3, "r²SCAN": -12.0, "PBEsol": -10.4}, "axial_b_MHz": {"HSE06": -0.38, "DD-PBE0": -0.36, "r²SCAN": -0.37, "PBEsol": -0.3}, "principal_values_in_HSE06_MHz": [-12.4, -11.4, -11.0], "axis_of_b_in_HSE06": "0.71 -0.29 0.64"}, {"nucleus": "¹⁷⁷Hf", "count": 1, "place_Å": "-1.58 -3.69 -2.70", "from_the_nearest_atom_with_the_most_spin_Å": 2.14, "neighbours": "7 O at 2.05 to 2.30 Å", "spin_on_each_atom": {"HSE06": 0.005, "DD-PBE0": 0.006, "r²SCAN": 0.005, "PBEsol": 0.007}, "spin_in_its_sphere_in_HSE06": {"p": 0.001, "d": 0.003}, "isotropic_a_MHz": {"HSE06": 5.45, "DD-PBE0": 5.71, "r²SCAN": 4.55, "PBEsol": 5.46}, "axial_b_MHz": {"HSE06": 2.92, "DD-PBE0": 2.96, "r²SCAN": 2.96, "PBEsol": 3.15}, "principal_values_in_HSE06_MHz": [11.3, 2.81, 2.23], "axis_of_b_in_HSE06": "0.86 -0.12 0.50"}], "agreement_between_methods": {"about": "Each is against HSE06. The overlap is 1 − Σ|s − s′|/Σ(|s| + |s′|) over all atoms, and is 1 where their spins are the same. The counts and the mean are over the shells above that have a principal value of 5 MHz or more in HSE06, and the mean is of the changes' sizes, in the principal value whose axis lies nearest to that of HSE06's largest. DD-PBE0 has nearly HSE06's share of exact exchange in this host, so their agreement is little test.", "DD-PBE0": {"overlap_of_the_atoms'_spins": 0.99, "shells_with_the_same_sign_of_a": "8 of 8", "same_strongest_shell": true, "mean_change_in_the_largest_principal_value_percent": 3}, "r²SCAN": {"overlap_of_the_atoms'_spins": 0.96, "shells_with_the_same_sign_of_a": "8 of 8", "same_strongest_shell": true, "mean_change_in_the_largest_principal_value_percent": 10}, "PBEsol": {"overlap_of_the_atoms'_spins": 0.9, "shells_with_the_same_sign_of_a": "8 of 8", "same_strongest_shell": true, "mean_change_in_the_largest_principal_value_percent": 17}}, "host_crystal": {"space_group": "Pca2_1", "primitive_cell_Å": ["0.0000 5.0301 0.0000", "0.0000 0.0000 5.0588", "5.2461 0.0000 0.0000"], "supercell_matrix": [[-2, 1, -1], [1, -2, -1], [-1, -2, 1]], "nearest_image_Å": 12.4}, "run_times": ["a rough start in PBEsol or PBEsol+U, an HSE06 relaxation, and the couplings in HSE06 and then in the three other methods, in VASP (144 atoms): 8,598 s on 16 vCPUs (Intel Xeon)."]}